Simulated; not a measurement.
{"formula": "SrMo6S8", "space_group": "R-3", "property": "surface energy and work function", "of": {"face": "(1 0 -1 1)", "termination": "half a plane of Sr, with S at 0.83 Å beneath it as cut"}, "method": {"name": "r²SCAN on a slab", "program": "dft", "known_error": "In our r²SCAN tests on four faces of Fe and Ni, work functions were 0.25 to 1.0 eV too low, and Fe's mean surface energy matched measurement; other magnets' are untested."}, "notes": ["The slab was started in the crystal's magnetic order, and no other was tried at the face.", "The surface stress is rough: in our test on one face of a metal, it went from 0.8 to 1.9 N/m with the mesh and the thickness.", "The cut leaves half of one plane on each side, and a face that ends in a whole plane can have very different values.", "The cut breaks 9.1 Sr–S (2.87 to 3.18 Å) and 4.6 Mo–S (2.63 Å) bonds per nm², for the two new faces together.", "The slab is bare and stoichiometric. A learned potential (PET-OMat) chose its cut and starting positions, from which r²SCAN relaxed it. A reconstruction may have been missed, and no other thickness was tried."], "caution": "The crystal's structure or ground state is in some doubt; see the notes after the results.", "structure": {"cell": {"a": 9.314, "c": 11.624}, "sites": [["Sr", "3a", 0, 0, 0], ["Mo", "18f", 0.0134, 0.1704, 0.4053], ["S", "6c", 0, 0, 0.2467], ["S", "18f", 0.0115, 0.3768, 0.2517]], "relaxed_in": "r²SCAN", "starting_structure": "a measured one from the Crystallography Open Database", "slab": {"atoms": 60, "thickness_A": 13.3, "surface_cell": {"a": 9.31, "b": 9.43, "gamma": 90.0}}}, "values": {"surface_energy_J_per_m2": 0.56, "work_function_eV": 3.92, "tensile_surface_stress_averaged_over_directions_N_per_m": -0.1, "outer_atoms_move_out_from_slab_middle_A": {"Sr": -0.58}}, "ground_state": {"method": "r²SCAN", "program": "dft", "energy_above_hull_meV_per_atom": 0, "magnetic_order": "ferromagnetic", "kind_of_order_is_decided_in_this_method": false}, "notes_on_the_results": {"notes": ["Another cut of this face gives 0.62 J/m², as the mean of its two sides.", "The remaining notes are on the crystal's structure and ground state.", "The magnetic order is undecided, since a rougher run with opposed spins, which are slight within the atomic spheres, ended near or below parallel spins and wasn't followed up. DFT often gives a metal weak moments that the real one lacks, so this one's may not be real.", "The ground state's Fermi level lies about 0.4 eV below a gap of about 1.2 eV, with 2 holes between them for every 15 atoms."]}, "run_times": {"this_property": ["The learned potential PET-OMat, first guess at the structure, which DFT may not use (15 atoms): 13 s on 4 vCPUs (AMD EPYC).", "The learned potential PET-OMat, screening and relaxations of candidate slabs, 4 runs: from 76 s (at most 96 atoms, 1 face) to 4.3 min (at most 96 atoms, 15 faces) on 16 vCPUs, summing to 9.3 min.", "r²SCAN relaxation in a fixed cell, 4 runs (spin-polarised, cell with vacuum): from 3.2 min (45 atoms, 24 k-points, 5 steps) to 9.9 min (30 atoms, 36 k-points, 13 steps) on 16 vCPUs (AMD EPYC), summing to 25 min.", "r²SCAN single point, 8 runs (spin-polarised): from 99 s (15 atoms, 756 k-points) to 4.2 min (30 atoms, 81 k-points, cell with vacuum) on 16 vCPUs (AMD EPYC), summing to 22 min.", "Together these used 15 vCPU-hours.", "These runs were for 4 cuts of its faces together."]}}